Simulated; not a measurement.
{"series": "CH3C(CH2)C(CH2)CH2* → CH2C(CH2)C(CH2)CH2* + H*, on the clean faces of conductors", "what_changes": "the face", "about": "These values are gathered from the members' own records, and the series may have further members that aren't given here. A pair of members is compared in the methods that have both. The methods disagree on it if two put it in opposite orders, each by more than any stated margin, and it's otherwise too close to tell if one is within that margin. Signs are counted likewise. A percentage is null where the mean size is within the margin. Agreement between methods doesn't show that they're right.", "quantities": [{"quantity": "the reaction's energy, in eV", "methods_and_checks": ["Plane-wave PAW DFT. rev-vdW-DF2 made the structures and vibrations, from starts that learned potentials proposed, and r²SCAN+rVV10, optB88-vdW and RPBE are single points on those structures. optB88-vdW is close kin to rev-vdW-DF2, so their agreement shows little, and RPBE has no dispersion, so it binds large fragments too weakly. A star marks what is adsorbed. Each fragment is alone in its cell on a clean face, where a film that grows is crowded and rough. Energies are electronic, with no zero-point energy unless they say so. Against 9 binding energies of H, O and small molecules on Ru, Rh and Ir, derived from measurements, the mean absolute error was 0.33 eV (29% of the mean size) in rev-vdW-DF2, 0.49 (43%) in r²SCAN+rVV10, 0.33 (29%) in optB88-vdW and 0.29 (25%) in RPBE. In rev-vdW-DF2, all of them were too strong. RPBE's error is mostly that of NH₃ and two alkanes, which it binds too weakly or not at all. In rev-vdW-DF2, 7 differences between them of over 0.2 eV (0.61 on average) were 25% off, and 100% had the right sign. So rev-vdW-DF2 missed our pass mark (0.2 eV and 25%, with differences under 50% off and 85% right in sign). Trends between faces are barely tested. No measured case had a halogen, a precursor or a large ligand, or was on Mo or a compound."], "members": [{"member": "CsCl-type RuSi(110)", "rev-vdW-DF2": 0.46, "r²SCAN+rVV10": 0.51, "optB88-vdW": 0.54, "RPBE": 0.64}, {"member": "RuAl(100)", "rev-vdW-DF2": -0.16, "r²SCAN+rVV10": -0.08, "optB88-vdW": -0.2, "RPBE": -0.13}], "agreement": {"margin": 0.05, "all methods but RPBE": {"on_each_member's_sign": {"agree": 2, "disagree": 0}, "on_each_pair's_order": {"agree": 1, "disagree": 0}}, "all methods": {"on_each_member's_sign": {"agree": 2, "disagree": 0}, "on_each_pair's_order": {"agree": 1, "disagree": 0}}, "r²SCAN+rVV10 against rev-vdW-DF2": {"on_each_member's_sign": {"agree": 2, "disagree": 0}, "on_each_pair's_order": {"agree": 1, "disagree": 0}, "mean_difference": 0.065, "mean_absolute_difference_as_percent_of_the_mean_size": 21.0, "mean_absolute_difference_in_changes_between_members_as_percent_of_their_mean_size": 4.8}, "optB88-vdW against rev-vdW-DF2": {"on_each_member's_sign": {"agree": 2, "disagree": 0}, "on_each_pair's_order": {"agree": 1, "disagree": 0}, "mean_difference": 0.02, "mean_absolute_difference_as_percent_of_the_mean_size": 19.4, "mean_absolute_difference_in_changes_between_members_as_percent_of_their_mean_size": 19.4}, "RPBE against rev-vdW-DF2": {"on_each_member's_sign": {"agree": 2, "disagree": 0}, "on_each_pair's_order": {"agree": 1, "disagree": 0}, "mean_difference": 0.105, "mean_absolute_difference_as_percent_of_the_mean_size": 33.9, "mean_absolute_difference_in_changes_between_members_as_percent_of_their_mean_size": 24.2}}}, {"quantity": "the barrier, as the rise from the reactants to the highest of them, the top and the products, in eV", "methods_and_checks": ["Plane-wave PAW DFT. rev-vdW-DF2 made the structures and vibrations, from starts that learned potentials proposed, and r²SCAN+rVV10, optB88-vdW and RPBE are single points on those structures. optB88-vdW is close kin to rev-vdW-DF2, so their agreement shows little, and RPBE has no dispersion, so it binds large fragments too weakly. A star marks what is adsorbed. Each fragment is alone in its cell on a clean face, where a film that grows is crowded and rough. Energies are electronic, with no zero-point energy unless they say so. Against 15 barriers of small molecules on Ru, Rh, Ir and NiAl, derived from measurements (three are those of functionals that match molecular beams, one of them RPBE), the mean absolute error was 0.41 eV (46% of the mean size) in rev-vdW-DF2, 0.50 (55%) in r²SCAN+rVV10, 0.35 (39%) in optB88-vdW and 0.16 (18%) in RPBE. On average rev-vdW-DF2 put the 7 from the gas 0.56 eV (77%) too low, the 5 splittings on the surface 0.29 eV (31%) too low and the 3 recombinations 0.28 eV (22%) too high. In rev-vdW-DF2, 29 differences between them of over 0.2 eV (0.87 on average) were 58% off, and 86% had the right sign. So rev-vdW-DF2 missed our pass mark (0.2 eV and 25%, with differences under 50% off and 85% right in sign). RPBE met it. Trends between faces are barely tested. No measured case had a halogen, a precursor or a large ligand, or was on Mo or a silicide."], "members": [{"member": "CsCl-type RuSi(110)", "rev-vdW-DF2": 0.92, "r²SCAN+rVV10": 1.05, "optB88-vdW": 0.86, "RPBE": 0.93}, {"member": "RuAl(100)", "rev-vdW-DF2": 1.0, "r²SCAN+rVV10": 1.08, "optB88-vdW": 0.94, "RPBE": 0.98}], "agreement": {"margin": 0.05, "all methods but RPBE": {"on_each_member's_sign": {"agree": 2, "disagree": 0}, "on_each_pair's_order": {"agree": 0, "disagree": 0, "too_close_to_tell": 1}}, "all methods": {"on_each_member's_sign": {"agree": 2, "disagree": 0}, "on_each_pair's_order": {"agree": 0, "disagree": 0, "too_close_to_tell": 1}}, "r²SCAN+rVV10 against rev-vdW-DF2": {"on_each_member's_sign": {"agree": 2, "disagree": 0}, "on_each_pair's_order": {"agree": 0, "disagree": 0, "too_close_to_tell": 1}, "mean_difference": 0.105, "mean_absolute_difference_as_percent_of_the_mean_size": 10.9, "mean_absolute_difference_in_changes_between_members_as_percent_of_their_mean_size": 62.5}, "optB88-vdW against rev-vdW-DF2": {"on_each_member's_sign": {"agree": 2, "disagree": 0}, "on_each_pair's_order": {"agree": 1, "disagree": 0}, "mean_difference": -0.06, "mean_absolute_difference_as_percent_of_the_mean_size": 6.3, "mean_absolute_difference_in_changes_between_members_as_percent_of_their_mean_size": 0.0}, "RPBE against rev-vdW-DF2": {"on_each_member's_sign": {"agree": 2, "disagree": 0}, "on_each_pair's_order": {"agree": 0, "disagree": 0, "too_close_to_tell": 1}, "mean_difference": -0.005, "mean_absolute_difference_as_percent_of_the_mean_size": 1.6, "mean_absolute_difference_in_changes_between_members_as_percent_of_their_mean_size": 37.5}}}]}